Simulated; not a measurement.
{"formula": "Hf2Ni2Pt", "space_group": "P4/mbm", "property": "Bader charges", "method": {"name": "r²SCAN, with Bader's analysis of the density", "program": "our DFT code", "known_error": "In our tests on over 100 crystals, our DFT code's and VASP's mean charges of an element differed by 0.01 e in the median, and by about 0.3 e at most, in perchlorates, where our DFT code's match a calculation with all the electrons."}, "notes": ["A Bader charge is not an oxidation state: in a salt it's usually smaller, and in an alloy it also counts how the atoms share the space.", "Our own script averages the atoms' charges, and gives any maximum of the density on a bond between two like atoms of a non-metal or metalloid to those atoms.", "Electrons between the atoms, as in an electride, count as an atom's unless the density has a maximum there.", "The values leave out spin–orbit coupling."], "structure": {"cell": {"a": 6.876, "c": 3.251}, "sites": [["Hf", "4g", 0.1764, 0.6764, 0], ["Ni", "4h", 0.3758, 0.8758, 0.5], ["Pt", "2b", 0, 0, 0.5]], "relaxed_in": "r²SCAN", "starting_structure": "a calculated one from the Alexandria database"}, "values": {"mean_charges_e": {"Hf": 1.7, "Ni": -1.02, "Pt": -1.36}, "mean_basin_volumes_Å3": {"Hf": 12.8, "Ni": 14.5, "Pt": 22.3}}, "ground_state": {"method": "r²SCAN", "program": "our DFT code", "energy_above_hull_meV_per_atom": 35, "magnetic_order": "none"}, "run_times": {"this_property": ["Our DFT code, r²SCAN single point with Bader charges (10 atoms, 550 k-points): 62 s on 4 vCPUs (Intel Xeon)."]}}